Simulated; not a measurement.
{"material": "A free film of rutile (P4₂/mnm) TiO2 with (101) faces, 6 layers of cations thick, in a 2×1 cell, at its crystal's own lattice, with 1 × (O replaced by 2 Cl) on each face of the cell", "series": ["A free film of rutile (P4₂/mnm) TiO2 with (101) faces, 6 layers of cations thick, in a 2×1 cell, at its crystal's own lattice, with both faces ended alike. What changes is the ending.", "A free film of a compound in the phase rutile (P4₂/mnm) with (101) faces, 6 layers of cations thick, in a 2×1 cell, at its crystal's own lattice, with 1 × (O replaced by 2 Cl) on each face of the cell. What changes is the compound."], "method": "Plane-wave PAW DFT in VASP 6.6.1, with static nuclei and a 600 eV cutoff, on a neutral periodic film of Ti24O46Cl4 with 14 Å of vacuum and a dipole correction. It was cut from the crystal's r²SCAN+rVV10 structure (indexed on a cell of 4.584, 4.584 and 2.951 Å at 90.0°, 90.0° and 90.0°), with a face of 9.168 × 5.451 Å at 90.0°. Energies are on a 1×2 k-mesh that is shifted off Γ. Levels are on a 2×2 one with Γ, which can miss a band's edge, and so are HSE06's energies, as differences from r²SCAN+rVV10's. One-shot HSE06 is HSE06's energy and levels on r²SCAN+rVV10's orbitals, without self-consistency. There is no vibrational energy, substrate or electrode. The learned potential PET-MAD, with an electrostatic term of ours, relaxed 596 arrangements of a face on 2 cuts of the crystal, with the inside held, and then 57 whole films. It also relaxed 10 starts made from the forms that like films take at another thickness or strain, in a smaller cell or in a like compound. With steps from PET-MAD, r²SCAN+rVV10 relaxed 8 structures, and this is the lowest that keeps the phase. The others ended +0.07, +0.08, +0.10, +0.13, +0.14, +0.14 and +0.14 eV from it. No larger cell was searched, and no other phase unless this film or a like one fell into it. Its cations were cut only as they can be in the face's smallest cell. Every atom was free, with no symmetry. The other functionals' values are single points on that structure and on its crystal's. By our own marks, a film keeps its phase if at most a twentieth of its middle layers' bonds break, as few are new, and as vectors they lie within 0.35 Å of the crystal's on average. A bond that moves by over 1.2 Å counts as broken.", "known_errors": ["We have no measured energy for this sort of ending.", "The crystals' ionisation energies in HSE06, one-shot or self-consistent, against 9 from photoemission on oxides and GaN: 7% off on average (our mark is 10%), and 3 are too large in size; the changes between them are 71% off (mark 50%), and 24 of 27 go the right way. This missed our marks.", "A search with twice the effort, from another seed, found a lower form, by over 0.02 J/m², in 3 of 34 films with an ending or moved ions that keep their phase. The largest gain was 0.09 J/m², or 8% of their mean surface energy.", "The records give the forms so found, but a film with no such start may have missed as much.", "In PBEsol, Quantum ESPRESSO's energies for each area differ from VASP's by 1.1% on average, in 82 of our bare films.", "On average over the 83 of our bare TiO2 films that had both, one-shot HSE06 differs from self-consistent HSE06 by 1.2% in the energy for each area, -0.04 eV (-0.4%) in the ionisation energy and +0.40 eV (+10.1%) in the gap.", "All these functionals put the anatase, brookite and α-PbO₂-type crystals under rutile, but calorimetry has the first two 27 and 7 meV per cation over it (Ranade et al., 2002), so comparisons of TiO2's phases are biased against rutile."], "thickness_at_the_crystal's_density_nm": 1.49, "r²SCAN+rVV10_phase": "Of the 72 bonds that its middle has as cut, it has broken 0, and it has made 0 new. As vectors they lie 0.10 Å from the crystal's. The coordination there is 5.8. So it keeps its phase.", "energies": {"about": "The film's energy over that of its crystal and the gases, for the area of its two faces, so it's their mean. The cell takes up 4 HCl and gives off 2 H2O, as free molecules at 0 K.", "surface_energy_J_per_m2": {"r²SCAN+rVV10": 0.937, "r²SCAN": 0.777, "PBEsol": 0.692, "LDA": 0.851, "one-shot HSE06": 0.683, "spread_as_percent_of_the_main_value": 27}, "the_compound's_usual_phase": "rutile (P4₂/mnm)", "the_film's_energy_over_that_phase's_crystal_and_the_gases_meV_per_cation": {"r²SCAN+rVV10": 243.5, "r²SCAN": 202.0, "PBEsol": 180.0, "LDA": 221.2, "one-shot HSE06": 177.6}, "coverage": "2.00 × (O replaced by 2 Cl) per nm²", "energy_of_the_change_from_the_bare_film_eV": {"for": "each (O replaced by 2 Cl)", "r²SCAN+rVV10": -1.641, "r²SCAN": -1.44, "PBEsol": -1.36, "LDA": -1.6, "one-shot HSE06": -1.312, "methods_agree_on_the_sign": "yes"}}, "r²SCAN+rVV10_stress": {"about": "The film's stress beyond its crystal's, as the mean of its two faces. It's positive where a face would shrink, and x is along the cell's first axis.", "surface_stress_N_per_m": {"xx": -0.11, "yy": 0.18, "xy": -0.02}}, "levels_eV": {"the_top's_vacuum_over_the_bottom's": {"r²SCAN+rVV10": 0.01, "r²SCAN": 0.01, "PBEsol": 0.02, "LDA": 0.02}, "about_the_edges": "Against the vacuum beside each face. The film's own edges are its last filled and first empty levels, wherever in the film they lie. The crystal's edges are those of the bulk, placed by the mean potential at the middle layers' cations, so they leave out surface states and confinement.", "the_film's_own_edges": {"r²SCAN+rVV10": {"top": {"ionisation_energy": 8.15, "electron_affinity": 5.78}, "bottom": {"ionisation_energy": 8.14, "electron_affinity": 5.77}, "gap": 2.37}, "one-shot HSE06": {"top": {"ionisation_energy": 8.81, "electron_affinity": 4.88}, "bottom": {"ionisation_energy": 8.8, "electron_affinity": 4.87}, "gap": 3.93}}, "the_crystal's_edges": {"r²SCAN+rVV10": {"top": {"ionisation_energy": 8.1, "electron_affinity": 5.9}, "bottom": {"ionisation_energy": 8.09, "electron_affinity": 5.89}, "gap": 2.2}, "one-shot HSE06": {"top": {"ionisation_energy": 8.79, "electron_affinity": 4.98}, "bottom": {"ionisation_energy": 8.78, "electron_affinity": 4.98}, "gap": 3.81}}, "change_in_the_crystal's_ionisation_energy_from_the_bare_film_as_the_faces'_mean": {"r²SCAN+rVV10": 1.21, "one-shot HSE06": 1.21, "methods_agree_on_the_sign": "yes"}}, "r²SCAN+rVV10_structure": {"about": "Coordinations are Hoppe's effective ones, with their weighted bond lengths. An anion's charge is Bader's, with its hydrogens'. A face's anions are those down to 1.2 Å under its outer layer of cations.", "space_group_within_0.05_A": "P1", "its_cut_leaves_two_like_faces": true, "the_crystal": {"coordination": 6.0, "bond_A": 1.954, "bader_charge_e": 2.37, "anions": ["8 O on 3 cations at 1.95 Å, -1.18 e"]}, "layers_of_cations_from_the_top": {"coordination": [4.4, 5.6, 5.8, 5.8, 5.6, 4.4], "bond_A": [1.919, 1.94, 1.948, 1.948, 1.94, 1.919], "bader_charge_e": [2.27, 2.35, 2.36, 2.36, 2.35, 2.27]}, "spacings_between_them_A": [2.456, 2.507, 2.475, 2.508, 2.456], "their_changes_from_the_crystal's_percent": [-1.0, 1.1, -0.3, 1.1, -1.0], "each_face's_anions_and_any_foreign_ones_inside": {"top": ["1 Cl on 1 cation at 2.24 Å, -0.56 e", "1 Cl on 2 cations at 2.56 Å, -0.65 e", "3 O on 2 cations at 1.82 Å, -1.06 e", "4 O on 3 cations at 1.99 Å, -1.17 e"], "bottom": ["1 Cl on 1 cation at 2.24 Å, -0.56 e", "1 Cl on 2 cations at 2.57 Å, -0.65 e", "3 O on 2 cations at 1.82 Å, -1.06 e", "4 O on 3 cations at 1.99 Å, -1.17 e"]}, "cell_A": [[9.168, 0.0, 0.0], [0.0, 5.451, 0.0], [0.0, 0.0, 30.6]], "fractional_positions": {"Cl": "0.9252 0.8466 0.7711; 0.2956 0.7363 0.7531; 0.0460 0.1530 0.2466; 0.6757 0.0450 0.2289", "O": "0.6344 0.6928 0.7267; 0.5984 0.1950 0.7254; 0.1058 0.2402 0.7253; 0.9031 0.6367 0.6811; 0.8471 0.1492 0.6804; 0.3488 0.1437 0.6789; 0.3991 0.6345 0.6722; 0.1037 0.9137 0.6510; 0.5988 0.9232 0.6474; 0.6512 0.4219 0.6457; 0.1538 0.4166 0.6453; 0.9018 0.3515 0.5983; 0.8495 0.8491 0.5983; 0.4020 0.3473 0.5963; 0.3496 0.8534 0.5953; 0.1491 0.1239 0.5663; 0.6527 0.1224 0.5657; 0.0987 0.6272 0.5653; 0.6007 0.6215 0.5637; 0.9016 0.0565 0.5167; 0.3484 0.5585 0.5157; 0.4021 0.0569 0.5153; 0.8498 0.5556 0.5152; 0.0986 0.3316 0.4848; 0.1505 0.8316 0.4838; 0.5997 0.3321 0.4838; 0.6533 0.8331 0.4838; 0.3506 0.2665 0.4358; 0.8493 0.2631 0.4346; 0.4033 0.7653 0.4339; 0.8985 0.7665 0.4336; 0.0990 0.0366 0.4045; 0.1517 0.5414 0.4035; 0.6521 0.5375 0.4015; 0.5999 0.0388 0.4014; 0.9036 0.4729 0.3545; 0.4011 0.4670 0.3540; 0.3487 0.9655 0.3523; 0.8539 0.9754 0.3487; 0.1489 0.2544 0.3275; 0.0990 0.7455 0.3209; 0.5972 0.7399 0.3194; 0.6530 0.2529 0.3188; 0.8558 0.6485 0.2743; 0.3490 0.6941 0.2742; 0.3840 0.1961 0.2730", "Ti": "0.9954 0.9871 0.7055; 0.5110 0.9210 0.7053; 0.7201 0.4320 0.7012; 0.2525 0.4116 0.6981; 0.9918 0.6403 0.6289; 0.4977 0.6499 0.6214; 0.2514 0.1242 0.6196; 0.7513 0.1275 0.6191; 0.9998 0.3576 0.5431; 0.4961 0.3466 0.5415; 0.2419 0.8348 0.5385; 0.7490 0.8325 0.5382; 0.9919 0.0587 0.4617; 0.4998 0.0515 0.4611; 0.2477 0.5403 0.4583; 0.7489 0.5327 0.4566; 0.0013 0.7642 0.3808; 0.5018 0.7609 0.3801; 0.2473 0.2387 0.3783; 0.7425 0.2485 0.3708; 0.0028 0.4778 0.3018; 0.4702 0.4557 0.2985; 0.2606 0.9667 0.2944; 0.7463 0.9013 0.2942"}}, "run_times": ["a crystal's r²SCAN+rVV10 relaxation in VASP, with steps from PET-MAD (6 atoms): 218 s on 8 vCPUs (AMD EPYC).", "a search of the faces with the learned potential PET-MAD, 6 runs (36 to 74 atoms): 163 to 365 s each on 16 vCPUs (AMD EPYC, Intel Xeon).", "a film's r²SCAN+rVV10 relaxation in VASP, with steps from PET-MAD, 13 runs (36 to 74 atoms): 621 to 3,096 s each on 16 vCPUs (AMD EPYC, Intel Xeon).", "relaxations with the learned potential PET-MAD, 5 runs (36 to 74 atoms): 23 to 95 s each on 8 vCPUs (AMD EPYC, Intel Xeon).", "a film's single points in VASP, in r²SCAN+rVV10, r²SCAN, PBEsol and the LDA, with Bader's charges by critic2, 2 runs (36 to 74 atoms): 928 to 2,180 s each on 16 vCPUs (AMD EPYC).", "a film's one-shot HSE06 single point in VASP, after one in r²SCAN+rVV10 (74 atoms): 3,838 s on 32 vCPUs (Intel Xeon).", "a crystal's single points in VASP, in r²SCAN+rVV10, r²SCAN, PBEsol and the LDA, with Bader's charges by critic2, 3 runs (6 to 12 atoms): 161 to 269 s each on 8 vCPUs (AMD EPYC).", "a crystal's one-shot HSE06 single point in VASP, after one in r²SCAN+rVV10, 3 runs (6 to 12 atoms): 209 to 368 s each on 8 vCPUs (AMD EPYC).", "a film's one-shot HSE06 single point in VASP, after one in r²SCAN+rVV10 (36 atoms): 725 s on 16 vCPUs (AMD EPYC).", "a film's HSE06 single point in VASP, after one in r²SCAN+rVV10 (36 atoms): 5,758 s on 32 vCPUs (Intel Xeon).", "a crystal's HSE06 single point in VASP, after one in r²SCAN+rVV10 (6 atoms): 2,402 s on 16 vCPUs (AMD EPYC).", "a molecule's r²SCAN+rVV10 relaxation in VASP, and its single points in the other functionals, 2 runs (2 to 3 atoms): 239 to 457 s each on 16 vCPUs (AMD EPYC)."]}